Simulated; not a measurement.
{"formula": "Ca6NpO8", "space_group": "Fm-3m", "property": "orbital make-up of the electronic states", "method": {"name": "r²SCAN+U (U = 1 eV on Np), with Löwdin's projections of the states", "program": "dft", "known_error": "We haven't tested it with a U on an f shell, and without a U another choice of orbitals often changes a share by 10 to 60% of itself, and typically moves a centre by 0.1 eV, or by 0.3 for an early metal's d and 0.7 for a metal's p."}, "notes": ["The DFT code projects the states on free atoms' orbitals, made orthogonal by Löwdin's method, and our own script averages over energy, so counts and shares are approximate.", "A shell's centre is the mean energy of the middle 80% of its filled states, over all its element's atoms, and its marks are the means around their 10% and 90% points. Its count includes its share of the bonds, so a formally empty shell has one too.", "What a shell has below the lowest energy that is counted, as in the 2s bands of N, O and F, is left out, so its count can be short.", "Energies are from the valence-band top, and states are counted down to −12 eV. A shell may have gaps between its marks, so its centre is a mean and needn't be a level. Weight in a distant band can pull a mark far out, and the centre too.", "The U lowers the filled states of the shell that it acts on and raises the empty ones, so these figures depend on its size.", "In reality the 5f states of Np are much changed by spin–orbit coupling and by correlation, which are left out, so their figures are only a rough guide.", "The shares of the highest filled and the lowest empty state are means over any states that are degenerate with them. Those within 0.3 eV can differ, since a flatter band nearby can outweigh that state.", "The rest of the states lies in shells that aren't named, such as most elements' outer s, or in no orbital, as between the atoms. Most metals' empty p shells aren't projected on, so their neighbours' counts and shares take in part of that weight.", "The empty d shell of Ca is projected on for the shares, and not for the counts.", "The d shells of Ca and Np are wide enough to take in part of the neighbours' states, so their weight in the filled states can be too high.", "The remaining notes are on the crystal's structure and ground state.", "The ground state's moments on neptunium are the spins alone, without the orbital moments that spin–orbit coupling brings. The real moments on neptunium, and their order, may be quite different, or they may vanish.", "With spin–orbit coupling a gap in r²SCAN+U is usually too narrow, so it needn't be nearer the real one than the gap without.", "r²SCAN+U can choose the wrong magnetic order, or give one to a crystal that really has none."], "caution": "The crystal's structure or ground state is in some doubt; see the notes after the results.", "values": {"filled_shells": {"Np 6d": {"electrons_per_atom": 1.6, "centre_eV": -4.2, "lower_mark_eV": -4.7, "upper_mark_eV": -3.6}, "Np 5f": {"electrons_per_atom": 3.8, "centre_eV": -0.88, "lower_mark_eV": -3.5, "upper_mark_eV": -0.1}, "O 2p": {"electrons_per_atom": 5.2, "centre_eV": -3.3, "lower_mark_eV": -4.2, "upper_mark_eV": -2.3}}, "shares_within_0.3_eV_of_the_valence_band_top_percent": {"Np 5f": 85, "O 2p": 12, "Ca 3d": 2, "the rest": 1}, "shares_within_0.3_eV_of_the_conduction_band_bottom_percent": {"Np 5f": 67, "Ca 3d": 28, "O 2p": 2, "Np 6d": 1, "the rest": 2}, "shares_of_the_highest_filled_state_percent": {"Np 5f": 82, "O 2p": 18, "the rest": 1}, "shares_of_the_lowest_empty_state_percent": {"Np 5f": 67, "Ca 3d": 31, "O 2p": 1, "the rest": 1}, "other_spins_edge_below_the_valence_band_top_eV": 1.94, "other_spins_edge_above_the_conduction_band_bottom_eV": 0.12, "top_and_bottom_have_opposite_spins": false}, "structure": {"cell": {"a": 9.679}, "sites": [["Ca", "24d", 0, 0.25, 0.25], ["Np", "4a", 0, 0, 0], ["O", "8c", 0.25, 0.25, 0.25], ["O", "24e", 0.2302, 0, 0]], "relaxed_in": "r²SCAN+U (U = 1 eV on Np)", "starting_structure": "a calculated one from the Alexandria database"}, "ground_state": {"method": "r²SCAN+U", "program": "dft", "energy_above_hull_meV_per_atom": 77, "magnetic_order": "ferromagnetic", "kind_of_order_is_decided_in_this_method": false}, "notes_on_the_results": {"notes": ["The remaining notes are on the crystal's structure and ground state.", "The magnetic order is undecided, since the lowest states are too close to rank with confidence.", "The gap depends on the order: in r²SCAN+U and on the same k-points, another state, with opposed spins and no net moment, has a gap that is 0.08 eV wider.", "The electrons with a U may settle in several states, and this is the lowest that a search found in this cell."]}, "run_times": {"this_property": ["r²SCAN+U single point with density of states, 2 runs (15 atoms, 5×5×5 k-mesh, 10×10×10 k-mesh for the density of states, spin-polarised): 19 to 27 s each on 16 vCPUs.", "Of these, the runs added for the analysis of the shells (methods run: r²SCAN+U) used 5.1 vCPU-minutes.", "Of these, the runs added for the analysis of the band edges (methods run: r²SCAN+U) used 7.2 vCPU-minutes.", "A calculation may also rest on runs that weren't added for it."]}}